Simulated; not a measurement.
{"material": "amorphous SiO₂/largely crystalline HfO₂ with an oxide layer of Ac", "family": "dipole layers between amorphous silica and largely crystalline hafnia", "design": {"dopant": "Ac", "codopant": null, "share": 50}, "added_cations_1e14_per_cm2": {"Ac": 7.26}, "method": "Learned potentials made this structure. NEP89 quenched the two films, and PET-MAD relaxed them, and then, with every mass set to 25 u, melted the middle of the stack at 5000 K, held it at 3200 K for 4.5 ps, cooled it to 1400 K in 9 ps and then to 100 K, and relaxed it. r²SCAN at 500 eV (PAW, Γ point, dipole correction) then relaxed it for up to 12 steps, towards 0.12 eV/Å. Atoms tagged 0 stayed where the potentials put them, and those tagged 2 moved as one body. The undoped stacks' and crystalline oxides' values were calculated beforehand in the DFT code, with the same PAW files. A threshold shift is the vacuum step of a blank, which is the same stack with a layer of HfO₂, less this stack's.", "check_against_measurements": "This method missed its check: for six elements, differences between mean shifts were 0.32 V off, where 0.25 was allowed and predicting no change gives 0.44. That supports a large change's direction, and not its size. The other quantities are unchecked. No measured shift was compared for Ac.", "limits": "There is no silicon channel, gate metal or fixed charge, and the layer was put at the interface by hand. The potentials have no explicit long-range electrostatics. PET-MAD's energies favour large dipoles more than r²SCAN's do, so it probably exaggerates differences between layers. The slab's free faces can set its gap. The melt's height is fixed by an assumed volume for each oxide, which the added thickness mostly repeats.", "note": "This is one small glass. Its step scatters from glass to glass by 0.6 to 1.2 V, depending on the layer, so only the mean of many is a prediction. A state's shares are as the DFT code divides it among the atoms, and another division would give other shares.", "zero_of_the_shifts": "The blank only adds HfO₂ to HfO₂, which should shift nothing, yet its vacuum step lies 0.26 ± 0.05 V from that of the stack with no layer, for an unknown cause. So the zero of these shifts is unsure by about that much, and those from the blank were mostly more negative than the measured ones.", "threshold_shift_of_all_cells_V": {"mean": -0.705, "standard_error": 0.076, "cells": 128, "mean_from_the_stack_with_no_layer": -0.44}, "r2SCAN": {"vacuum_step_hafnia_less_silica_eV": -1.907, "slab_gap_eV": 3.619, "highest_filled_state_shares": {"Si": 0.04, "O": 0.93, "Hf": 0.0, "Ac": 0.03}, "lowest_empty_state_shares": {"Si": 0.0, "O": 0.39, "Hf": 0.59, "Ac": 0.02}, "threshold_shift_V": 0.066, "largest_force_left_eV_per_angstrom": 0.134, "dopants": {"Ac": {"effective_coordination_number": 6.01, "oxygen_bond_angstrom": 2.568, "share_of_its_oxygens_on_Si": 0.43, "share_of_its_oxygens_on_Hf": 0.68}}, "Si_O_Si_bridges": 40, "oxygens_on_one_Si": 16, "O_O_bonds": 0}, "structure_from_the_learned_potentials": {"cell_angstrom": [10.5, 10.5, 30.0], "elements": "Si O O O O Si Si O O O Si O Si O O Si Si O Si Si O O O O O O O Si O O Si O O O O O O O Si O Si Si O O Si O Si O O O O Si O O O O Si O O O Si O O Si O O Si O O Si Si Si O O O O Hf O O Hf Hf O O O O O Hf O O O O O Hf O O O Hf O O O O O O Hf O O Hf Hf Hf O O O O O Hf O O Hf Hf Hf O O Hf O O Hf O O O O Hf Hf O O Hf O Hf O Hf Hf O Hf Hf O Ac Ac O O O O Ac Ac O O Ac Ac O O O O Ac O Ac O", "tags": "11111010010010001101010101001101001111001001101010010010000111100101101111211121121112111212112221221111212212122111111222222121212211222212222211111111111111111111", "positions_angstrom": [[9.69, 5.578, 12.345], [9.452, 1.583, 13.099], [3.905, 4.66, 15.374], [3.238, 0.091, 11.803], [5.861, 10.082, 12.854], [1.683, 9.349, 5.946], [9.129, 6.942, 9.581], [3.358, 4.165, 8.542], [4.925, 0.256, 5.704], [1.813, 2.909, 15.103], [9.61, 0.079, 6.131], [5.833, 0.377, 8.171], [2.474, 4.352, 14.655], [0.012, 7.313, 8.823], [5.95, 8.423, 5.374], [5.747, 9.278, 8.44], [7.971, 2.156, 10.04], [8.817, 9.613, 14.098], [7.364, 8.308, 6.218], [6.028, 3.567, 11.81], [2.105, 6.207, 7.79], [0.63, 6.33, 12.515], [8.967, 1.576, 5.952], [10.066, 4.012, 12.513], [4.511, 8.769, 7.495], [5.52, 9.196, 10.029], [7.072, 8.589, 7.802], [4.584, 9.181, 5.901], [9.484, 2.326, 10.579], [1.265, 1.964, 11.722], [1.116, 0.447, 8.251], [5.259, 2.18, 12.098], [8.209, 4.13, 6.643], [3.106, 8.949, 5.223], [2.416, 4.387, 13.028], [0.538, 8.131, 14.574], [7.038, 3.421, 10.535], [7.226, 0.856, 10.689], [8.014, 2.541, 6.875], [8.266, 6.064, 8.543], [10.228, 9.527, 14.866], [0.682, 6.831, 7.418], [0.907, 7.991, 6.34], [3.216, 6.68, 12.19], [1.649, 1.388, 15.665], [1.533, 2.036, 8.236], [10.211, 2.453, 12.012], [8.243, 2.182, 8.446], [1.793, 5.174, 10.456], [2.145, 10.183, 7.258], [6.48, 2.259, 6.467], [2.234, 0.97, 10.877], [10.131, 0.107, 7.688], [10.202, 5.732, 6.762], [1.46, 5.556, 15.133], [7.892, 6.78, 6.049], [8.597, 5.654, 6.993], [3.987, 2.076, 7.276], [8.492, 9.428, 5.811], [8.549, 8.314, 10.108], [1.2, 7.084, 15.648], [3.956, 6.378, 9.755], [9.225, 5.908, 10.838], [5.31, 1.259, 6.908], [0.48, 10.253, 5.252], [3.4, 1.782, 9.924], [3.064, 2.584, 8.474], [1.361, 0.064, 9.824], [4.958, 4.736, 11.517], [2.675, 5.5, 9.109], [4.563, 6.304, 11.288], [1.987, 5.613, 12.038], [6.031, 2.7, 17.429], [7.7, 6.822, 16.674], [1.955, 9.33, 22.963], [8.984, 9.241, 19.172], [5.223, 0.408, 11.163], [1.731, 9.97, 18.81], [8.953, 9.33, 22.962], [8.05, 2.654, 17.6], [1.999, 6.184, 20.601], [3.705, 9.004, 24.776], [7.092, 5.112, 21.15], [8.589, 6.241, 13.337], [10.122, 2.744, 20.843], [1.951, 1.358, 22.762], [9.013, 7.917, 20.662], [8.835, 6.345, 19.461], [3.821, 5.232, 21.15], [5.454, 4.079, 22.962], [7.172, 0.152, 21.087], [8.955, 4.082, 22.965], [5.561, 6.449, 20.524], [5.425, 5.147, 19.043], [3.704, 1.312, 24.716], [0.203, 6.564, 24.726], [3.706, 10.443, 23.245], [2.608, 7.755, 16.08], [7.204, 6.562, 24.721], [1.955, 4.082, 22.96], [5.653, 0.111, 18.66], [7.661, 2.739, 19.865], [5.476, 7.926, 19.0], [5.602, 9.53, 20.344], [0.207, 3.752, 24.775], [9.58, 4.056, 18.542], [5.454, 7.858, 24.352], [0.203, 10.445, 23.246], [9.141, 5.796, 17.461], [7.203, 3.753, 24.777], [0.624, 7.809, 20.596], [0.203, 9.006, 24.775], [8.952, 1.359, 22.765], [3.823, 10.28, 21.062], [8.958, 1.132, 20.657], [9.46, 1.343, 18.706], [5.585, 0.063, 15.806], [10.446, 10.262, 18.053], [8.957, 4.379, 20.487], [8.953, 7.859, 24.352], [8.955, 6.61, 22.768], [3.706, 6.562, 24.724], [5.454, 2.607, 24.351], [5.452, 1.358, 22.765], [0.204, 1.312, 24.718], [1.994, 9.36, 20.638], [7.202, 9.004, 24.776], [2.175, 5.249, 18.85], [5.452, 6.606, 22.768], [0.242, 5.212, 21.121], [8.954, 2.607, 24.351], [1.953, 7.86, 24.355], [8.123, 1.179, 16.359], [5.436, 7.681, 15.466], [0.204, 5.197, 23.252], [5.455, 9.329, 22.96], [3.705, 5.196, 23.25], [7.205, 1.311, 24.722], [4.706, 1.256, 17.293], [7.205, 5.194, 23.25], [1.953, 6.61, 22.771], [1.954, 2.607, 24.348], [7.205, 10.445, 23.248], [3.704, 3.753, 24.775], [7.659, 8.482, 12.117], [4.024, 6.206, 17.336], [0.857, 1.463, 17.081], [5.734, 7.118, 12.023], [6.845, 3.774, 13.211], [3.147, 0.815, 15.929], [1.341, 2.931, 19.09], [7.104, 9.098, 16.96], [8.258, 4.247, 16.355], [3.615, 2.201, 18.755], [6.702, 5.628, 14.704], [7.394, 1.401, 14.055], [9.794, 9.391, 16.443], [3.286, 7.76, 20.407], [0.212, 6.81, 16.914], [6.982, 8.0, 20.979], [5.288, 3.048, 20.342], [0.857, 0.246, 14.767], [4.036, 9.246, 14.398], [0.127, 10.423, 21.091]]}, "structure_after_r2SCAN": {"cell_angstrom": [10.5, 10.5, 30.0], "elements": "Si O O O O Si Si O O O Si O Si O O Si Si O Si Si O O O O O O O Si O O Si O O O O O O O Si O Si Si O O Si O Si O O O O Si O O O O Si O O O Si O O Si O O Si O O Si Si Si O O O O Hf O O Hf Hf O O O O O Hf O O O O O Hf O O O Hf O O O O O O Hf O O Hf Hf Hf O O O O O Hf O O Hf Hf Hf O O Hf O O Hf O O O O Hf Hf O O Hf O Hf O Hf Hf O Hf Hf O Ac Ac O O O O Ac Ac O O Ac Ac O O O O Ac O Ac O", "tags": "11111010010010001101010101001101001111001001101010010010000111100101101111211121121112111212112221221111212212122111111222222121212211222212222211111111111111111111", "positions_angstrom": [[9.593, 5.765, 12.304], [9.481, 2.04, 13.376], [3.882, 4.62, 15.17], [3.101, 0.14, 11.835], [5.7, 10.038, 12.799], [1.683, 9.349, 5.946], [9.059, 7.114, 9.493], [3.358, 4.165, 8.542], [4.925, 0.256, 5.704], [1.557, 3.163, 14.918], [9.61, 0.079, 6.131], [5.833, 0.377, 8.171], [2.419, 4.49, 14.491], [0.012, 7.313, 8.823], [5.95, 8.423, 5.374], [5.747, 9.278, 8.44], [7.869, 2.099, 10.022], [8.839, 9.867, 13.589], [7.364, 8.308, 6.218], [5.929, 3.544, 11.718], [2.105, 6.207, 7.79], [0.564, 6.484, 12.408], [8.967, 1.576, 5.952], [10.031, 4.223, 12.169], [4.511, 8.769, 7.495], [5.484, 9.155, 10.019], [7.072, 8.589, 7.802], [4.584, 9.181, 5.901], [9.313, 2.201, 10.718], [1.163, 2.044, 11.694], [1.116, 0.447, 8.251], [5.213, 2.146, 12.09], [8.209, 4.13, 6.643], [3.106, 8.949, 5.223], [2.302, 4.48, 12.884], [0.478, 8.295, 14.226], [6.882, 3.367, 10.402], [7.108, 0.808, 10.66], [8.014, 2.541, 6.875], [8.266, 6.064, 8.543], [10.134, 9.674, 14.505], [0.682, 6.831, 7.418], [0.907, 7.991, 6.34], [3.167, 6.736, 12.091], [1.35, 1.625, 15.4], [1.533, 2.036, 8.236], [10.131, 2.604, 12.048], [8.243, 2.182, 8.446], [1.709, 5.239, 10.379], [2.145, 10.183, 7.258], [6.48, 2.259, 6.467], [2.134, 1.035, 10.885], [10.131, 0.107, 7.688], [10.202, 5.732, 6.762], [1.666, 5.866, 15.012], [7.892, 6.78, 6.049], [8.597, 5.654, 6.993], [3.987, 2.076, 7.276], [8.492, 9.428, 5.811], [8.528, 8.553, 9.851], [0.984, 7.308, 15.434], [3.965, 6.377, 9.704], [8.985, 6.308, 10.907], [5.31, 1.259, 6.908], [0.48, 10.253, 5.252], [3.35, 1.794, 9.94], [3.064, 2.584, 8.474], [1.316, 0.084, 9.828], [4.798, 4.665, 11.457], [2.675, 5.5, 9.109], [4.518, 6.266, 11.246], [1.891, 5.725, 11.935], [5.793, 2.907, 17.338], [7.3, 6.969, 16.401], [1.548, 9.666, 22.741], [8.554, 9.551, 18.864], [5.107, 0.379, 11.154], [1.125, 10.382, 18.562], [8.546, 9.666, 22.74], [7.781, 2.848, 17.456], [1.587, 6.518, 20.335], [3.298, 9.34, 24.554], [6.726, 5.428, 20.938], [8.553, 6.307, 13.404], [9.756, 3.082, 20.682], [1.544, 1.694, 22.54], [8.611, 8.194, 20.321], [8.442, 6.63, 19.139], [3.412, 5.59, 20.939], [5.047, 4.415, 22.74], [6.763, 0.473, 20.874], [8.548, 4.418, 22.743], [5.177, 6.733, 20.288], [5.058, 5.429, 18.851], [3.297, 1.647, 24.494], [-0.204, 6.9, 24.504], [3.299, 10.779, 23.023], [2.172, 8.143, 16.134], [6.798, 6.898, 24.499], [1.548, 4.418, 22.738], [5.209, 0.376, 18.501], [7.324, 3.025, 19.675], [5.108, 8.206, 18.819], [5.187, 9.823, 20.168], [-0.2, 4.088, 24.553], [9.198, 4.318, 18.335], [5.047, 8.194, 24.13], [-0.204, 10.781, 23.024], [8.748, 5.948, 17.123], [6.796, 4.088, 24.555], [0.197, 8.149, 20.354], [-0.204, 9.342, 24.553], [8.545, 1.694, 22.543], [3.389, 10.604, 20.849], [8.599, 1.455, 20.459], [9.237, 1.703, 18.583], [5.308, 0.364, 15.642], [9.896, 10.603, 17.606], [8.596, 4.69, 20.257], [8.546, 8.194, 24.13], [8.548, 6.946, 22.546], [3.299, 6.898, 24.502], [5.047, 2.943, 24.129], [5.045, 1.693, 22.543], [-0.203, 1.648, 24.496], [1.535, 9.714, 20.332], [6.795, 9.34, 24.554], [1.731, 5.523, 18.649], [5.045, 6.941, 22.546], [-0.183, 5.581, 20.921], [8.547, 2.943, 24.129], [1.546, 8.195, 24.134], [7.974, 1.166, 16.433], [4.943, 7.87, 15.421], [-0.202, 5.533, 23.031], [5.048, 9.665, 22.738], [3.298, 5.532, 23.028], [6.798, 1.647, 24.5], [4.403, 1.548, 17.083], [6.798, 5.53, 23.028], [1.546, 6.946, 22.549], [1.547, 2.943, 24.126], [6.798, 10.781, 23.026], [3.297, 4.089, 24.554], [7.588, 8.535, 11.89], [3.656, 6.427, 17.055], [0.383, 1.728, 16.685], [5.743, 6.959, 12.008], [6.802, 3.822, 13.057], [2.832, 1.101, 15.798], [0.946, 3.137, 18.787], [6.608, 9.2, 16.853], [7.944, 4.34, 16.107], [3.27, 2.52, 18.496], [6.355, 5.774, 14.396], [7.291, 1.468, 13.951], [9.583, 9.494, 16.025], [2.816, 8.111, 20.088], [-0.192, 6.829, 16.426], [6.612, 8.306, 20.773], [4.94, 3.303, 20.085], [0.818, 0.356, 14.47], [3.601, 9.548, 14.309], [-0.273, 10.747, 20.928]]}, "run_times": ["melt and quench of 2 cells with the learned potential PET-MAD, 64 runs (164 atoms): 2,915 to 5,634 s each on 4 vCPUs (AMD EPYC, Intel Xeon).", "r²SCAN relaxation, 128 runs (164 atoms): 361 to 2,056 s each on 16 vCPUs (AMD EPYC, Intel Xeon).", "HSE06 single point, 4 runs (164 atoms): 862 to 1,192 s each on 16 vCPUs (AMD EPYC)."]}